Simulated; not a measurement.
{"formula": "SrAm2Ti2O7", "space_group": "I4/mmm", "property": "relaxed structure and formation energy", "method": {"name": "r²SCAN+U (U = 1.4 eV on Ti)", "program": "dft", "known_error": "On oxides and halides with a U in our tests, it missed measured formation enthalpies by 0.03 eV per atom and volumes by 1% on average."}, "notes": ["DFT took every step of the relaxation. No distortion of lower symmetry was looked for, except any that an order of spins or orbitals brings, so the crystal may be unstable against one.", "The values with spin–orbit coupling rest on a further run, with no atom moved and the spins started along c. All the others leave it out. With Pa to Cm we haven't tested the coupling's effect on the formation energy against measurement, and it can differ much between functionals and between programs.", "The hull is built from a list of measured and predicted phases of these elements, in the same method. Most of those were relaxed by a learned potential and then loosely by DFT, which in a few left the potential's cell as it was.", "The energies of the metals with a U, and of O₂, F₂ and Cl₂, each have a shift that is fitted to measured formation enthalpies.", "The density takes Am's mass number as 243.", "A label such as O1 counts that element's sites, in the structure's order.", "Our list of phases has no other structure of this formula, so none was compared.", "Nearly all the compounds of Am from which the hull is built are copies of like elements' compounds, so a missing competing phase is likelier than usual.", "A partly filled 5f shell has several states in r²SCAN, and a calculation can end in one that is up to 0.1 eV per atom above the lowest, with another gap and another ranking of the magnetic orders. In our tests against measurement, r²SCAN bound trivalent americium too weakly, by about 0.8 eV for each Am atom, and tetravalent by 0.4. So it can make americium divalent where it really isn't.", "The moments on americium are the spins alone, without the orbital moment. In trivalent americium, the usual kind, the orbital moment cancels the spin, so americium may really have no moment.", "Americium has no stable isotope, so this crystal is radioactive.", "r²SCAN+U can choose the wrong magnetic order, or give one to a crystal that really has none."], "caution": "Some of these results are doubtful; see the notes after them.", "structure": {"cell": {"a": 3.919, "c": 20.02}, "sites": [["Sr", "2a", 0, 0, 0], ["Am", "4e", 0, 0, 0.1833], ["Ti", "4e", 0, 0, 0.4009], ["O", "2b", 0, 0, 0.5], ["O", "4e", 0, 0, 0.302], ["O", "8g", 0, 0.5, 0.0991]], "relaxed_in": "r²SCAN+U (U = 1.4 eV on Ti)", "before_relaxation": {"source": "a guess, made by putting other elements into another crystal's structure, with its cell estimated from like compounds, by learned potentials and a fit to DFT's volumes", "space_group": "I4/mmm", "cell": {"a": 3.937, "c": 20.197}, "sites": [["Sr", "2a", 0, 0, 0], ["Am", "4e", 0, 0, 0.1836], ["Ti", "4e", 0, 0, 0.4011], ["O", "2b", 0, 0, 0.5], ["O", "4e", 0, 0, 0.3018], ["O", "8g", 0, 0.5, 0.099]]}}, "values": {"formation_energy_eV_per_atom": -3.334, "energy_above_hull_meV_per_atom": 0, "band_gap_eV": 0.0, "states_at_fermi_level_per_eV_per_atom": 0.14, "unenhanced_sommerfeld_coefficient_mJ_per_K2_per_mol_of_atoms": 0.33, "density_g_per_cm3": 8.44, "volume_Å3_per_atom": 12.81, "magnetic_order": "antiferromagnetic", "kind_of_order_is_decided_in_this_method": true, "net_moment_μB_per_formula_unit": 0.0, "formation_energy_with_spin_orbit_eV_per_atom": -3.326, "band_gap_with_spin_orbit_eV": 0.0, "states_at_fermi_level_with_spin_orbit_per_eV_per_atom": 0.35, "dimensions_of_bonding": 3, "is_polar": false, "nearest_neighbours_Å": {"Ti–O": 1.96, "Am–O": 2.38, "Sr–O": 2.77}, "neighbours": {"Sr": "12 O (4 at 2.77 and 8 at 2.79 Å) [SrO₁₂ cuboctahedron]", "Am": "9 O (1 at 2.38, 4 at 2.59 and 4 at 2.79 Å)", "Ti": "6 O (4 at 1.96 and 2 at 1.98 Å) [TiO₆ octahedron]", "O1": "2 Ti at 1.98 Å (180° apart) and 4 Sr at 2.77 Å", "O2": "1 Ti at 1.98 Å and 5 Am (1 at 2.38 and 4 at 2.79 Å)", "O3": "2 Ti at 1.96 Å (180° apart), 2 Am at 2.59 Å and 2 Sr at 2.79 Å"}, "shortest_distances_of_other_pairs_Å": {"Am–Ti": 3.24, "Sr–Ti": 3.41, "Sr–Am": 3.67, "Am–Am": 3.85, "Sr–Sr": 3.92, "Ti–Ti": 3.92}, "lowest_mixture_of_other_formulas": [{"formula": "Am3Ti2O7", "space_group": "Cmcm", "share_of_atoms": 0.625, "formation_energy_eV_per_atom": -3.278, "structure_is_by_analogy": true}, {"formula": "Sr4Ti3O10", "space_group": "I4/mmm", "share_of_atoms": 0.354, "formation_energy_eV_per_atom": -3.425, "structure_is_from": "the Materials Project"}, {"formula": "AmO", "space_group": "P6_3mc", "share_of_atoms": 0.021, "formation_energy_eV_per_atom": -2.901, "structure_is_by_analogy": true}], "energy_above_that_mixture_meV_per_atom": -11}, "notes_on_the_results": {"notes": ["The states at the Fermi level are averaged over about 0.1 eV. Its bands overlap so little that this average may be what gives it most of them, so they and the Sommerfeld coefficient are only rough.", "Through its 12 O, Sr shares faces with 4 Sr, 2 Am and 8 Ti, and corners with 4 Sr and 8 Am. Through its 9 O, Am shares faces with 1 Sr, 4 Am and 4 Ti, edges with 4 Am, and corners with 4 Sr, 4 Am and 1 Ti. Through its 6 O, Ti shares faces with 4 Sr and 4 Am, and corners with 1 Am and 5 Ti (Ti–O–Ti 180°).", "The formation energy is relative to fcc Sr (ferromagnetic in r²SCAN, unlike the real metal; the moments lower that metal by about 8 meV per Sr atom), distorted double hcp Am (antiferromagnetic in r²SCAN, unlike the real metal), Ti's fitted energy and O₂'s fitted energy.", "The relaxed crystal is itself among the listed phases, one built by analogy with a form of SrEu₂Ti₂O₇.", "Occupations of the d shells' natural orbitals, out of 1 for each spin, with U = 1.4 eV on Ti: Ti, majority 0.28, 0.27, 0.22, 0.21, 0.18 and minority 0.28, 0.27, 0.22, 0.20, 0.16.", "Any gap is under 0.05 eV, as the valence and conduction bands touch or nearly do. r²SCAN puts the filled 5f levels of americium too high and the empty ones too low, which can close a gap.", "With spin–orbit coupling it has no gap, as the valence and conduction bands touch. Without it there is none, as they touch.", "The crystal comes out as a metal with its U, which suits insulators: a U favours moments, and an order of charges or orbitals that would open a gap can be missed."]}, "run_times": {"relaxation_and_ground_state": ["r²SCAN+U single point, 9 runs (12 atoms, spin-polarised): from 12 s (64 k-points) to 58 s (243 k-points, light settings) on 4 vCPUs, summing to 5.7 min.", "r²SCAN+U single point, 15 runs (spin-polarised): from 15 s (24 atoms, 100 k-points, light settings) to 3.0 min (24 atoms, 400 k-points) on 16 vCPUs (Intel Xeon), summing to 9.1 min.", "r²SCAN+U search for the lowest filling of the orbitals (12 atoms, 25 k-points, spin-polarised, light settings): 32 s on 4 vCPUs (AMD EPYC).", "r²SCAN+U relaxation, 2 runs (spin-polarised, 7 steps): 87 s (12 atoms, 256 k-points) and 5.8 min (24 atoms, 128 k-points) on 16 vCPUs (Intel Xeon).", "r²SCAN+U single point with band energies, 2 runs (24 atoms, 400 k-points, spin-polarised): 75 s (bands at 147 k-points) and 2.3 min (bands at 11 k-points) on 16 vCPUs.", "r²SCAN+U single point with density of states (24 atoms, 72 k-points, 576-point k-mesh for the density of states, spin-polarised): 74 s on 16 vCPUs (Intel Xeon).", "r²SCAN+U+SOC single point with density of states (24 atoms, 72 k-points, 576-point k-mesh for the density of states): 15 min on 16 vCPUs (Intel Xeon).", "r²SCAN+U+SOC single point with band energies (24 atoms, 72 k-points, bands at 12 k-points): 7.8 min on 16 vCPUs (Intel Xeon).", "Together these used 12 vCPU-hours."]}}